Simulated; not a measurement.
{"film": "HfSi", "face": "HfSi(210)", "precursor": "Hf(N(CH3)2)3Cp", "co_reactants": ["SiH3Cl"], "abbreviations": {"CpH": "cyclopentadiene, C5H6", "Cp": "cyclopentadienyl, C5H5"}, "about": "A calculated cycle of thermal atomic layer deposition (ALD), in growth on one face of the film itself, so it says nothing of nucleation on another material. Its values are calculated, and use a measurement only where they say so. The precursor and the process may never have been tried, and volatility wasn't calculated. * marks an adsorbed species, (g) a gas and (s) a solid. Formulas show which atoms are joined, and no multiple bonds.", "caveat": "In rev-vdW-DF2's tests of this slab with Cl, CO and an adatom, a finer k-mesh than the energies' moved an energy of adsorption by up to 0.004 eV (0.2%), a wider cell (where the site was the same) by 0.009 eV (0.5%), and more held layers by 0.07 eV (4.1%), where the percentages are of those energies' mean size.", "series": ["Thermal ALD on HfSi(210) with SiH3Cl, in which the metal's precursor changes", "Thermal ALD on HfSi(210) from Hf(N(CH3)2)3Cp, in which the co-reactant changes", "Thermal ALD from Hf(N(CH3)2)3Cp and SiH3Cl, in which the film or its face changes"], "conditions": "Hf(N(CH3)2)3Cp at 10 Pa for 2 s, then SiH3Cl at 100 Pa for 10 s, each followed by 5 s in vacuum.", "method": {"slab": "The slab was cut from the crystal at rev-vdW-DF2's lattice (a = 6.878, b = 3.778, c = 5.234 Å), and is 6.0 Å thick, with its lowest 42% of atoms held and Si outermost. In rev-vdW-DF2 it had the lowest surface energy of 39 endings of 9 low-index faces that aren't polar, each in its smallest cell, at chemical potentials midway between those of the film's equilibria with its two neighbouring solids.", "dft": "Plane-wave PAW DFT in our DFT code. Each adsorbed fragment and each step was calculated alone on a slab about 11 to 14 Å wide. Learned potentials proposed poses and paths, and rev-vdW-DF2 gave the structures and the adsorbates' harmonic vibrations. r²SCAN+rVV10, optB88-vdW and RPBE are single points on those. optB88-vdW is close kin to rev-vdW-DF2, so their agreement shows little. RPBE has no dispersion, and can leave a molecule unbound on those structures, which acts as a false barrier to its landing, so its kinetics means little for bulky precursors.", "network": "The steps were listed by rule: the loss of each ligand, the scissions of small fragments, chosen transfers of H and of ligands, and the ways to volatile products. A step outside that list may be faster. A metal complex or silane that any of our cycles doses is taken only in the pose in which it lands, even where a step makes it on the face. Some have a form that is lower by 0.2 to about 2 eV, so such a step can be far too slow. A larger ligand breaks down only by the one or two routes that a rough search with the learned potential PET-MAD found easiest, and takes H in one order. That choice matters: for one Ru precursor, adding other cycles' carbon fragments cut the growth 7 to 600 times, and the precursor's own deposition thousands of times.", "rates": "Harmonic transition-state theory, on the adsorbates' own modes less a saddle's lowest, with those under 50 cm⁻¹ raised to that, and ideal gases with their full entropy. There's no tunnelling, and equivalent paths count once. Diffusion and a molecule's landing in its adsorbed state are assumed to have no barrier. An atom joins or leaves a solid, with no barrier, as a bare adatom. On a flat face a lone one usually lies well above the solid, so the last ligand may leave more easily at a real step or island. A metal atom can also do so with one of the face's O, as at a kink, and in a further run with one halogen. Either can give etching, which may or may not be real. Where DFT's layers of a compound film's own elements, or of Al or Zn, gather into islands, atoms also pass straight between those and the solids, which can speed etching as well as growth, though a step's values are a lone adatom's. Other atoms first have to leave theirs.", "simulation": "Our own mean-field rate equations, with 15 sites a nm² and nothing fitted to measurements, ran from the clean face for up to 100 cycles. Residues can go on building up for thousands, so even a growth that isn't marked as still changing may later fall, or stop. By-products never return, one with a metal, Si or B but no C or H leaves no faster than its vapour pressure in that functional allows (where it isn't also a reactant, and the calculated solids and 100 Pa of O2 can make it up; RPBE's is often many powers of ten above the others', and can give false etching), and the face keeps its structure. In a cycle, residues stay on top and block the face, and a solid that their chemical potentials favour is only noted. The precursor was also run by itself, on the steps that all its cycles on this face share, and once more with its metal's carbides, nitrides, oxides and phosphides free to grow and one atomic layer of the film within reach. Any carbon of its own can also become graphite, with no barrier, in a third such run, and in no other. In those three its own O, and its N except on a nitride, are crowded as its other fragments are. No other solid has a surface of its own, so the model can miss the growth of an oxide that ends a real window. The cycles ended sooner only where they repeated exactly, or were very slow to integrate. Any others are marked as still changing if their deposit varied by over 5% plus 0.005 atoms a nm² in the last 30, unless they swing. A swing's mean can depend on the time steps. The metal and each calculated compound of the film's two elements can grow, with no barrier to nucleation or to mixing, though a bare metal atom reaches a compound only through its pure solid, and one atomic layer of the earlier film can react in each cycle, or in the whole of a reactant's run by itself. Many windows rest on that depth. Si or B that nothing takes up stays adsorbed, so its dose limits itself by assumption. Bare foreign adatoms that are under 1e-20 a site name no solid, unless the face also holds islands of them, or bare carbon chains.", "crowding": "A fragment's binding weakens as in DFT's layers of it, or of one with the same two or more atoms other than H, and steeply beyond the densest, which a small cell can make too sharp for a large ligand. Any other, and NH3, is raised by the layer's spreading pressure times its van der Waals footprint, and if it's volatile by at most its binding. Any attraction in DFT's layers is left out, unless single atoms gather into islands. A gas with a calculated vapour pressure counts as volatile above 1e-4 Pa, a sharp switch that can itself start or stop the growth. Only this cycle's own layers lend their curves, so another cycle on this face may crowd the same fragment differently. A molecule that may lie on top of the layer takes almost no room, so one that evaporates slowly can pile up past a layer. A metal complex's saddle is raised as its reactants are, and any other by the mean of its two sides. There are no hydrogen bonds between unlike species, so NH3 and H2O are hindered too much. In 5678 of our rev-vdW-DF2 calculations of a fragment or a saddle in a layer of another, made after this rule was chosen, the mean rise was 0.52 eV, and 0.80 eV by this rule, whose mean error was 0.50 eV (77% of the rises' mean size). 40% of those layers were of O, CO, Cl or F, and 75% on pure metals. A full layer can jam, since a step's products need their whole size in it, which can give a false lack of growth. Growth can be very sensitive to those sizes: making one residue 7% smaller cut one cycle's a hundredfold, and giving fragments that differ only in H their own sizes, in place of one, moved some onsets by over 200 K, in several functionals alike. The model also assumes that H crowds only H, that bare metal atoms crowd only each other, that a co-reactant's own O, N, halogen, Si, B, Al or Zn species crowd only each other (but for O beside a halide or oxide precursor), and that all the rest crowd each other. In DFT's layers those groups do crowd each other. The assumption stands in for a real layer's defects and for reactions on top of it, so the groups' amounts can add up to more than a real face holds. One further run has a single group. Where a layer was calculated in two cells, and its lone fragment binds more strongly in the wider one than in the narrower, that gain is left out, as is any smaller repulsion."}, "checks_against_measurements": ["This model missed our pass mark against published processes (70% of each outcome right, and temperatures within 50 K, better than guessing their median and 75% in order). So did an earlier version, whose cases guided its changes. It ran at its own doses, on flat faces, and is fitted to no case, but wasn't built blind to any. Growth counted, self-limited or not, at any temperature that the paper tried, unless one foreign solid stayed favoured. The figures are rev-vdW-DF2's. Its new cases are too few for a pass. Of 6 processes that grew the metal, it grew it in 3, but all of those are just old cases with one more dose. In 6 that grew an oxide or a nitride, it grew no metal, but nothing else either. For 7 precursors, its temperatures of decomposition were a mean 219 K from the published ones (42% of the absolute temperature; +162 K with its sign), or 120 K (23%; +40 K) if their carbon can become graphite, against 85 K for guessing their median. Many of the published ones are only upper bounds, and one is disputed. On the old cases, which are no test of the changes, it grew the metal in 19 of the 24 that did (RPBE in 4, and rev-vdW-DF2 in 2 if every adsorbate crowds every other), and wrongly in 3 of the 11 that didn't. It was off by 78 K (16%; +58 K) in 18 lowest reported temperatures of growth, against 47 K for guessing, and by 267 K (50%; +255 K) in 8 of decomposition, or 126 K (24%; +37 K) with graphite, against 86 K. Temperatures outside 50 to 650 °C count as those ends, and without graphite 9 of the 15 precursors didn't decompose below 650 °C. Most of the processes that grew the metal burn the ligands of Ru, Rh or Ir, and none confirms the model's growth from a chloride, or of a silicide or an aluminide.", "The model also missed our pass mark on published processes for Co, Cu, Ni, Pt, W and four nitrides, with no silicide or aluminide among them. They were listed beforehand, but the model was then changed after runs on closely related cycles, and a few weren't calculated. In rev-vdW-DF2 it grew the metal in 13 of 15 that did (7 if every adsorbate crowds every other, and 4 in RPBE), though two of those were only a Cu precursor's own decomposition. The count stayed at 13 until more of nitrogen's steps were added, which made it 14, but that came after these results had been seen, so the gain is no test. It grew the metal in just 2 of 12 more that had been set aside as poorer tests. It grew a conducting nitride in 2 of 10 that did, and only from 450 °C. Of 28 that gave an oxide, another nitride or nothing, it wrongly grew the conductor in 11 (4 with that crowding), and nothing in 14. With O₂ or O₃ as the only co-reactant, all 12 processes of Co, Cu, Ni and W really gave oxides, but it gave the metal in 7. It was off by a mean 122 K (23% of the absolute temperature; +89 K with its sign) in 11 lowest reported temperatures of growth, most of all on the nitrides, against 79 K for guessing their median. In 11 temperatures of decomposition, many only bounds and none on Cu or Ni, it was off by 264 K (51%; +264 K), or 135 K (26%; +84 K) with graphite, against 66 K. Those figures count as 650 °C the 2 that didn't grow below that, and the 7 that didn't decompose (1 with graphite).", "Against the tabulated enthalpies of 26 whole reactions of 12 precursors (halides, carbonyls and RuO₄), for each molecule of precursor, the mean absolute error was 1.57 eV (47% of the mean size) in rev-vdW-DF2, 1.59 (47%) in r²SCAN+rVV10, 1.94 (57%) in optB88-vdW and 1.76 (52%) in RPBE. Every one was too far uphill in every method, so the methods' spread doesn't show this error. VASP repeated three of them in all but RPBE, and was a further 0.05 to 0.36 eV uphill (2% to 13% of the error). In rev-vdW-DF2, 93 differences between them of over 0.3 eV (5.1 on average) were 15% off, and 95% had the right sign. So rev-vdW-DF2 missed our pass mark (0.5 eV and 15%). For 3 that burn two precursors' ligands, the mean absolute error was 5.53 eV (8.9% of the mean size) in rev-vdW-DF2, 4.46 (7.1%) in r²SCAN+rVV10, 5.67 (9.1%) in optB88-vdW and 4.88 (7.8%) in RPBE. So rev-vdW-DF2 missed our pass mark (the same).", "Against 15 barriers of small molecules on Ru, Rh, Ir and NiAl, derived from measurements (three are those of functionals that match molecular beams, one of them RPBE), the mean absolute error was 0.41 eV (46% of the mean size) in rev-vdW-DF2, 0.50 (55%) in r²SCAN+rVV10, 0.35 (39%) in optB88-vdW and 0.16 (18%) in RPBE. On average rev-vdW-DF2 put the 7 from the gas 0.56 eV (77%) too low, the 5 splittings on the surface 0.29 eV (31%) too low and the 3 recombinations 0.28 eV (22%) too high. In rev-vdW-DF2, 29 differences between them of over 0.2 eV (0.87 on average) were 58% off, and 86% had the right sign. So rev-vdW-DF2 missed our pass mark (0.2 eV and 25%, with differences under 50% off and 85% right in sign). RPBE met it. Trends between faces are barely tested. No measured case had a halogen, a precursor or a large ligand, or was on Mo or a silicide.", "Against 9 binding energies of H, O and small molecules on Ru, Rh and Ir, derived from measurements, the mean absolute error was 0.33 eV (29% of the mean size) in rev-vdW-DF2, 0.49 (43%) in r²SCAN+rVV10, 0.33 (29%) in optB88-vdW and 0.29 (25%) in RPBE. In rev-vdW-DF2, all of them were too strong. RPBE's error is mostly that of NH₃ and two alkanes, which it binds too weakly or not at all. In rev-vdW-DF2, 7 differences between them of over 0.2 eV (0.61 on average) were 25% off, and 100% had the right sign. So rev-vdW-DF2 missed our pass mark (0.2 eV and 25%, with differences under 50% off and 85% right in sign). Trends between faces are barely tested. No measured case had a halogen, a precursor or a large ligand, or was on Mo or a compound."], "this_network": {"fragments": 111, "steps": {"with a saddle": 158, "with no saddle on their lowest proposed path": 2, "with an estimated top": 5, "dropped, since a fragment of theirs falls apart by itself": 2, "left out for want of a value": 1}, "layers": 20, "left_out": ["SiCl* + H* → HCl* + Si*"]}, "how_steps_are_given": "Each functional's list is the reaction energy and the barrier (electronic, in eV), and log10 of the rate constant per second at 200, 300 and 400 °C. All are for the bare face, and count from reactants that lie apart, so crowding changes them. A rate is the constant times each reactant's coverage, and a landing's is for one site at its dose's pressure. The bonds and the prefactor are rev-vdW-DF2's, and the prefactor goes with the electronic barrier at 300 °C. The lists of fastest steps rank only scissions, chosen transfers and desorption, and not additions or most other reverse steps, which may be faster.", "cycle": {"simulation": "rev-vdW-DF2's at 400 °C", "outcome": "no growth of HfSi, with solid SiC favoured", "route": "A closed route for one unit of film, which doesn't run at any useful rate. It's pieced together from the commonest steps in any of that simulation's cycles, with a preference for taking up a co-reactant and for ordinary by-products.", "net": {"reaction": "Hf(N(CH3)2)3Cp(g) + 2 SiH3Cl(g) → HfSi(s) + SiCl2(g) + 4 C2H4(g) + 3 HCN(g) + 5 H2(g)", "electronic energy, and free energy at 200, 300 and 400 °C with each gas at 1 bar, in eV": {"rev-vdW-DF2": [9.44, 1.57, 0.15, -1.27], "r²SCAN+rVV10": [10.57, 2.7, 1.28, -0.14], "optB88-vdW": [9.47, 1.6, 0.18, -1.24], "RPBE": [7.62, -0.25, -1.67, -3.09]}, "agreement": "The functionals disagree on the sign at 300 °C, where they differ by up to 2.95 eV, or 360% of its mean size."}, "doses": [{"dose": "Hf(N(CH3)2)3Cp", "sum": "Hf(N(CH3)2)3Cp(g) + 7/2 C2* + Si* → HfSi(s) + 5 CHCHC* + 3 HCN(g) + 5 H2(g)", "steps": [{"step": "Hf(N(CH3)2)3Cp(g) → Hf(N(CH3)2)3(Cp)*", "rev-vdW-DF2": [-1.62, 0.0, 3.6, 3.6, 3.5], "r²SCAN+rVV10": [-1.8, 0.0, 3.6, 3.6, 3.5], "optB88-vdW": [-1.76, 0.0, 3.6, 3.6, 3.5], "RPBE": [0.55, 0.55, -10.7, -9.4, -8.6]}, {"step": "Hf(N(CH3)2)3(Cp)* → Hf(N(CH3)2)3* + (Cp)*", "note": "Its top is the highest of several saddles.", "rev-vdW-DF2": [-1.59, 0.48, 7.8, 8.7, 9.3], "r²SCAN+rVV10": [-1.55, 0.48, 7.8, 8.7, 9.3], "optB88-vdW": [-1.5, 0.46, 8.0, 8.9, 9.5], "RPBE": [-1.31, 0.61, 6.4, 7.5, 8.3], "bonds_at_the_saddle": "Hf–C 2.45 Å", "log10_prefactor": 12.9}, {"step": "Hf(N(CH3)2)3* → Hf(N(CH3)2)2* + N(CH3)2*", "rev-vdW-DF2": [0.84, 1.38, -0.5, 2.0, 3.8], "r²SCAN+rVV10": [0.99, 1.57, -2.6, 0.3, 2.4], "optB88-vdW": [0.89, 1.34, -0.1, 2.4, 4.1], "RPBE": [0.78, 1.11, 2.3, 4.4, 5.8], "bonds_at_the_saddle": "Hf–N 3.79 Å", "log10_prefactor": 14.1}, {"step": "Hf(N(CH3)2)2* → Hf(CH3NCH2)(N(CH3)2)* + H*", "rev-vdW-DF2": [0.06, 0.65, 7.2, 8.2, 8.9], "r²SCAN+rVV10": [0.03, 0.69, 6.7, 7.8, 8.5], "optB88-vdW": [0.06, 0.69, 6.8, 7.8, 8.6], "RPBE": [0.14, 0.75, 6.1, 7.3, 8.1], "bonds_at_the_saddle": "C–H 1.56 Å", "log10_prefactor": 13.9}, {"step": "Hf(CH3NCH2)(N(CH3)2)* → Hf(N(CH3)2)* + CH3NCH2*", "rev-vdW-DF2": [1.18, 1.65, -3.5, -0.4, 1.8], "r²SCAN+rVV10": [1.4, 1.91, -6.2, -2.7, -0.2], "optB88-vdW": [1.33, 1.68, -3.8, -0.6, 1.6], "RPBE": [1.46, 1.46, -3.0, -0.3, 1.7], "bonds_at_the_saddle": "Hf–N 3.72 Å", "log10_prefactor": 14.1}, {"step": "(Cp)* → cyclo[CCHCHCHCH]* + H*", "rev-vdW-DF2": [0.02, 1.38, -0.3, 1.9, 3.5], "r²SCAN+rVV10": [-0.01, 1.49, -1.5, 0.9, 2.7], "optB88-vdW": [0.13, 1.5, -1.7, 0.8, 2.6], "RPBE": [0.35, 1.67, -3.5, -0.7, 1.3], "bonds_at_the_saddle": "C–H 1.59 Å", "log10_prefactor": 14.0}, {"step": "cyclo[CCHCHCHCH]* → CHCHCHCHC*", "rev-vdW-DF2": [0.33, 1.84, -5.3, -2.0, 0.4], "r²SCAN+rVV10": [0.29, 1.92, -6.0, -2.6, -0.2], "optB88-vdW": [0.33, 1.85, -5.3, -2.0, 0.3], "RPBE": [0.52, 1.93, -6.1, -2.7, -0.3], "bonds_at_the_saddle": "C–C 2.06 Å", "log10_prefactor": 14.2}, {"step": "CHCHCHCHC* → CHCHCHC* + CH*", "rev-vdW-DF2": [0.11, 1.11, 1.9, 3.9, 5.2], "r²SCAN+rVV10": [0.07, 1.13, 1.7, 3.7, 5.1], "optB88-vdW": [0.1, 1.11, 1.8, 3.8, 5.2], "RPBE": [0.13, 1.18, 1.1, 3.2, 4.7], "bonds_at_the_saddle": "C–C 2.24 Å", "log10_prefactor": 13.6}, {"step": "Hf(N(CH3)2)* → Hf(CH3NCH2)* + H*", "rev-vdW-DF2": [0.21, 0.85, 6.1, 7.5, 8.5], "r²SCAN+rVV10": [0.22, 0.9, 5.6, 7.1, 8.1], "optB88-vdW": [0.23, 0.85, 6.2, 7.6, 8.5], "RPBE": [0.03, 0.59, 8.9, 9.8, 10.5], "bonds_at_the_saddle": "C–H 1.64 Å", "log10_prefactor": 15.0}, {"step": "Hf(CH3NCH2)* → Hf* + CH3NCH2*", "rev-vdW-DF2": [1.04, 1.27, -1.5, 0.9, 2.5], "r²SCAN+rVV10": [1.3, 1.51, -4.0, -1.3, 0.7], "optB88-vdW": [1.11, 1.31, -2.0, 0.5, 2.2], "RPBE": [1.51, 1.75, -6.6, -3.4, -1.1], "bonds_at_the_saddle": "Hf–N 3.95 Å", "log10_prefactor": 12.0}, {"step": "CHCHCHC* → CHCHC* + CH*", "rev-vdW-DF2": [0.25, 1.31, -0.2, 2.1, 3.7], "r²SCAN+rVV10": [0.22, 1.42, -1.5, 1.1, 2.9], "optB88-vdW": [0.21, 1.28, 0.1, 2.4, 4.0], "RPBE": [0.33, 1.44, -1.6, 0.9, 2.8], "bonds_at_the_saddle": "C–C 2.10 Å", "log10_prefactor": 13.6}, {"step": "N(CH3)2* → CH3NCH2* + H*", "rev-vdW-DF2": [0.18, 0.87, 4.3, 5.6, 6.6], "r²SCAN+rVV10": [0.19, 0.95, 3.5, 5.0, 6.0], "optB88-vdW": [0.33, 0.95, 3.4, 4.9, 6.0], "RPBE": [0.66, 1.19, 0.9, 2.8, 4.2], "bonds_at_the_saddle": "C–H 1.74 Å", "log10_prefactor": 13.3}, {"step": "CH3NCH2* → CH3NCH* + H*", "times": "3", "rev-vdW-DF2": [0.09, 0.56, 8.5, 9.3, 9.9], "r²SCAN+rVV10": [0.09, 0.59, 8.2, 9.1, 9.7], "optB88-vdW": [0.06, 0.58, 8.2, 9.1, 9.8], "RPBE": [0.17, 0.65, 7.5, 8.6, 9.3], "bonds_at_the_saddle": "C–H 1.64 Å", "log10_prefactor": 14.3}, {"step": "CH3NCH* → CH3N* + CH*", "times": "3", "rev-vdW-DF2": [-0.93, 0.99, 3.5, 5.2, 6.5], "r²SCAN+rVV10": [-1.05, 1.03, 3.0, 4.9, 6.1], "optB88-vdW": [-0.97, 0.98, 3.5, 5.3, 6.5], "RPBE": [-0.9, 2.5, 4.4, 5.8], "bonds_at_the_saddle": "C–N 2.01 Å", "log10_prefactor": 13.9}, {"step": "CH3N* → CH2N* + H*", "times": "3", "rev-vdW-DF2": [0.57, 0.92, 4.2, 5.7, 6.7], "r²SCAN+rVV10": [0.62, 0.99, 3.5, 5.0, 6.2], "optB88-vdW": [0.6, 0.99, 3.5, 5.0, 6.2], "RPBE": [0.74, 2.5, 4.3, 5.5], "bonds_at_the_saddle": "C–H 1.73 Å", "log10_prefactor": 13.7}, {"step": "CH2N* → HCN* + H*", "times": "3", "rev-vdW-DF2": [0.64, 1.17, 2.4, 4.4, 5.7], "r²SCAN+rVV10": [0.63, 1.28, 1.2, 3.4, 4.9], "optB88-vdW": [0.73, 1.21, 2.0, 4.0, 5.4], "RPBE": [0.77, 1.21, 2.0, 4.0, 5.4], "bonds_at_the_saddle": "C–H 1.55 Å", "log10_prefactor": 14.7}, {"step": "HCN* → HCN(g)", "times": "3", "rev-vdW-DF2": [1.78, 1.78, -1.5, 1.7, 4.0], "r²SCAN+rVV10": [1.94, 1.94, -3.2, 0.4, 2.8], "optB88-vdW": [1.68, 1.68, -0.4, 2.6, 4.7], "RPBE": [0.96, 0.96, 7.3, 9.0, 10.2], "log10_prefactor": 17.4}, {"step": "CH* → C* + H*", "rev-vdW-DF2": [0.78, 1.69, -3.8, -0.9, 1.2], "r²SCAN+rVV10": [0.95, 1.84, -5.4, -2.1, 0.1], "optB88-vdW": [0.75, 1.73, -4.2, -1.2, 0.9], "RPBE": [1.01, 1.78, -4.7, -1.6, 0.6], "bonds_at_the_saddle": "C–H 1.79 Å", "log10_prefactor": 14.0}, {"step": "2 C* → C2*", "times": "1/2", "rev-vdW-DF2": [-0.84, 0.83, 4.7, 6.2, 7.3], "r²SCAN+rVV10": [0.84, 4.5, 6.1, 7.2], "optB88-vdW": [-0.7, 0.85, 4.5, 6.1, 7.1], "RPBE": [0.67, 6.4, 7.6, 8.4], "bonds_at_the_saddle": "C–C 2.42 Å", "log10_prefactor": 13.5}, {"step": "C2* + H* → CHC*", "times": "4", "rev-vdW-DF2": [-0.2, 0.82, 4.8, 6.3, 7.4], "r²SCAN+rVV10": [-0.22, 0.89, 4.1, 5.7, 6.9], "optB88-vdW": [-0.2, 0.8, 5.0, 6.5, 7.5], "RPBE": [-0.35, 0.82, 4.8, 6.3, 7.4], "bonds_at_the_saddle": "C–H 1.87 Å", "log10_prefactor": 13.5}, {"step": "CHC* + CH* → CHCHC*", "times": "4", "rev-vdW-DF2": [-0.7, 0.97, 2.8, 4.6, 5.9], "r²SCAN+rVV10": [-0.64, 1.12, 1.2, 3.3, 4.8], "optB88-vdW": [-0.69, 0.97, 2.8, 4.6, 5.9], "RPBE": [-0.67, 0.95, 3.0, 4.8, 6.1], "bonds_at_the_saddle": "C–C 2.09 Å", "log10_prefactor": 13.2}, {"step": "2 H* → H2*", "times": "5", "rev-vdW-DF2": [0.09, 0.67, 6.5, 7.7, 8.6], "r²SCAN+rVV10": [0.1, 0.71, 6.1, 7.4, 8.3], "optB88-vdW": [0.05, 0.66, 6.6, 7.8, 8.6], "RPBE": [-0.03, 0.62, 7.1, 8.2, 9.0], "bonds_at_the_saddle": "H–H 1.29 Å", "log10_prefactor": 13.6}, {"step": "H2* → H2(g)", "times": "5", "rev-vdW-DF2": [0.38, 0.38, 11.0, 11.6, 11.9], "r²SCAN+rVV10": [0.44, 0.44, 10.4, 11.1, 11.5], "optB88-vdW": [0.37, 0.37, 11.2, 11.7, 12.1], "RPBE": [0.18, 0.18, 13.0, 13.1, 13.1], "log10_prefactor": 14.9}, {"step": "Hf* → Hf(s)", "reaction_energy_eV": {"rev-vdW-DF2": -1.46, "r²SCAN+rVV10": -1.71, "optB88-vdW": -1.49, "RPBE": -1.51}}, {"step": "Hf(s) + Si* → HfSi(s)", "reaction_energy_eV": {"rev-vdW-DF2": -1.74, "r²SCAN+rVV10": -1.95, "optB88-vdW": -1.7, "RPBE": -1.73}}]}, {"dose": "SiH3Cl", "sum": "2 SiH3Cl(g) + 5 CHCHC* → SiCl2(g) + 4 C2H4(g) + 7/2 C2* + Si*", "steps": [{"step": "SiH3Cl(g) → SiH3Cl*", "times": "2", "rev-vdW-DF2": [-1.59, 0.0, 5.0, 5.0, 4.9], "r²SCAN+rVV10": [-1.66, 0.0, 5.0, 5.0, 4.9], "optB88-vdW": [-1.49, 0.0, 5.0, 5.0, 4.9], "RPBE": [-0.69, 0.0, 5.0, 5.0, 4.9]}, {"step": "CHCHC* → CHC* + CH*", "times": "5", "rev-vdW-DF2": [0.7, 1.68, -3.4, -0.3, 1.8], "r²SCAN+rVV10": [0.64, 1.76, -4.2, -1.1, 1.2], "optB88-vdW": [0.69, 1.66, -3.2, -0.2, 1.9], "RPBE": [0.67, 1.62, -2.7, 0.2, 2.2], "bonds_at_the_saddle": "C–C 2.09 Å", "log10_prefactor": 14.4}, {"step": "SiH3Cl* → SiH2Cl* + H*", "times": "2", "rev-vdW-DF2": [0.01, 0.27, 11.1, 11.6, 11.9], "r²SCAN+rVV10": [0.07, 0.31, 10.7, 11.2, 11.6], "optB88-vdW": [0.0, 0.24, 11.5, 11.9, 12.1], "RPBE": [0.05, 0.23, 11.5, 11.9, 12.2], "bonds_at_the_saddle": "Si–H 2.04 Å", "log10_prefactor": 13.9}, {"step": "SiH2Cl* → SiHCl* + H*", "times": "2", "rev-vdW-DF2": [0.04, 0.31, 10.2, 10.8, 11.1], "r²SCAN+rVV10": [0.04, 0.3, 10.4, 10.9, 11.2], "optB88-vdW": [0.07, 0.37, 9.6, 10.2, 10.7], "RPBE": [0.07, 0.32, 10.2, 10.7, 11.1], "bonds_at_the_saddle": "Si–H 2.02 Å", "log10_prefactor": 13.5}, {"step": "SiHCl* → SiCl* + H*", "times": "2", "rev-vdW-DF2": [0.19, 0.45, 9.0, 9.8, 10.3], "r²SCAN+rVV10": [0.3, 0.59, 7.6, 8.6, 9.3], "optB88-vdW": [0.22, 0.48, 8.7, 9.5, 10.0], "RPBE": [0.3, 0.53, 8.2, 9.0, 9.7], "bonds_at_the_saddle": "Si–H 2.13 Å", "log10_prefactor": 13.7}, {"step": "SiCl* → Cl* + Si*", "rev-vdW-DF2": [-0.46, 0.15, 11.3, 11.6, 11.8], "r²SCAN+rVV10": [-0.58, 0.17, 11.1, 11.4, 11.6], "optB88-vdW": [-0.44, 0.18, 11.0, 11.3, 11.5], "RPBE": [-0.55, 0.18, 10.9, 11.3, 11.5], "bonds_at_the_saddle": "Si–Cl 2.59 Å", "log10_prefactor": 12.9}, {"step": "SiCl* + Cl* → SiCl2*", "rev-vdW-DF2": [0.29, 0.39, 8.6, 9.3, 9.8], "r²SCAN+rVV10": [0.3, 0.48, 7.7, 8.5, 9.2], "optB88-vdW": [0.36, 0.42, 8.2, 9.0, 9.5], "RPBE": [0.42, 0.53, 7.1, 8.1, 8.8], "bonds_at_the_saddle": "Si–Cl 2.88 Å", "log10_prefactor": 12.7}, {"step": "SiCl2* → SiCl2(g)", "rev-vdW-DF2": [2.66, 2.66, -10.6, -5.8, -2.5], "r²SCAN+rVV10": [2.86, 2.86, -12.6, -7.5, -4.0], "optB88-vdW": [2.62, 2.62, -10.1, -5.4, -2.2], "RPBE": [1.68, 1.68, -0.1, 2.8, 4.8], "log10_prefactor": 17.6}, {"step": "CHC* → C2* + H*", "rev-vdW-DF2": [0.2, 1.01, 3.7, 5.4, 6.6], "r²SCAN+rVV10": [0.22, 1.11, 2.7, 4.5, 5.9], "optB88-vdW": [0.2, 1.0, 3.8, 5.5, 6.7], "RPBE": [0.35, 1.17, 2.1, 4.0, 5.4], "bonds_at_the_saddle": "C–H 1.87 Å", "log10_prefactor": 14.3}, {"step": "CH* → C* + H*", "times": "5", "values": "as above"}, {"step": "CHC* + H* → CH2C*", "times": "4", "rev-vdW-DF2": [-0.57, 0.47, 8.1, 9.0, 9.6], "r²SCAN+rVV10": [-0.55, 0.57, 7.1, 8.2, 8.9], "optB88-vdW": [-0.65, 0.48, 8.1, 9.0, 9.6], "RPBE": [-0.74, 0.47, 8.2, 9.1, 9.7], "bonds_at_the_saddle": "C–H 1.67 Å", "log10_prefactor": 13.2}, {"step": "CH2C* + H* → CH2CH*", "times": "4", "rev-vdW-DF2": [-0.22, 0.62, 6.6, 7.7, 8.5], "r²SCAN+rVV10": [-0.26, 0.67, 6.1, 7.3, 8.2], "optB88-vdW": [-0.21, 0.65, 6.3, 7.5, 8.4], "RPBE": [-0.28, 0.61, 6.7, 7.8, 8.6], "bonds_at_the_saddle": "C–H 1.73 Å", "log10_prefactor": 13.2}, {"step": "CH2CH* + H* → C2H4*", "times": "4", "rev-vdW-DF2": [0.14, 0.88, 4.1, 5.8, 6.9], "r²SCAN+rVV10": [0.18, 0.95, 3.4, 5.1, 6.4], "optB88-vdW": [0.04, 0.87, 4.2, 5.8, 7.0], "RPBE": [-0.18, 0.83, 4.6, 6.2, 7.3], "bonds_at_the_saddle": "C–H 1.66 Å", "log10_prefactor": 13.5}, {"step": "C2H4* → C2H4(g)", "times": "4", "rev-vdW-DF2": [0.83, 0.83, 7.2, 8.6, 9.5], "r²SCAN+rVV10": [0.89, 0.89, 6.6, 8.1, 9.1], "optB88-vdW": [0.85, 0.85, 7.0, 8.4, 9.3], "RPBE": [0.27, 0.27, 13.0, 13.1, 13.1], "log10_prefactor": 15.9}, {"step": "2 C* → C2*", "times": "5/2", "values": "as above"}]}]}, "competing_reactions": {"fastest_steps_of_each_reactant_and_ligand": {"Hf(N(CH3)2)3(Cp)*": [{"step": "Hf(N(CH3)2)3(Cp)* → Hf(N(CH3)2)3* + (Cp)*", "values": "as above"}, {"step": "Hf(N(CH3)2)3(Cp)* → Hf(N(CH3)2)2(Cp)* + N(CH3)2*", "note": "Its top is the highest of several saddles.", "rev-vdW-DF2": [-1.54, 0.35, 8.0, 8.7, 9.2], "r²SCAN+rVV10": [-1.56, 0.35, 8.0, 8.7, 9.2], "optB88-vdW": [-1.45, 0.37, 7.8, 8.5, 9.0], "RPBE": [-1.14, 0.63, 5.0, 6.2, 7.1], "bonds_at_the_saddle": "Hf–N 3.20 Å", "log10_prefactor": 11.8}, {"step": "Hf(N(CH3)2)3(Cp)* → Hf(cyclo[CCHCHCHCH])(N(CH3)2)3* + H*", "rev-vdW-DF2": [-1.24, 0.72, 6.7, 7.7, 8.5], "r²SCAN+rVV10": [-1.21, 0.78, 6.1, 7.3, 8.1], "optB88-vdW": [-1.05, 0.81, 5.7, 7.0, 7.8], "RPBE": [-0.39, 1.14, 2.2, 4.0, 5.3], "bonds_at_the_saddle": "C–H 1.50 Å", "log10_prefactor": 14.1}, {"step": "Hf(N(CH3)2)3(Cp)* → Hf(N(CH3)2)3Cp(g)", "rev-vdW-DF2": [1.62, 1.62, 4.2, 7.1, 9.1], "r²SCAN+rVV10": [1.8, 1.8, 2.3, 5.5, 7.7], "optB88-vdW": [1.76, 1.76, 2.7, 5.8, 8.0], "RPBE": [-0.55, 0.0, 13.0, 13.1, 13.1], "log10_prefactor": 21.3}], "SiH3Cl*": [{"step": "SiH3Cl* → SiH3* + Cl*", "rev-vdW-DF2": [-0.42, 0.02, 12.5, 12.5, 12.6], "r²SCAN+rVV10": [-0.46, 0.03, 12.4, 12.4, 12.5], "optB88-vdW": [-0.48, 0.02, 12.5, 12.6, 12.6], "RPBE": [-0.52, 0.03, 12.4, 12.5, 12.5], "bonds_at_the_saddle": "Si–Cl 2.56 Å", "log10_prefactor": 12.7}, {"step": "SiH3Cl* → SiH2Cl* + H*", "values": "as above"}, {"step": "SiH3Cl* → SiH3Cl(g)", "rev-vdW-DF2": [1.59, 1.59, 0.4, 3.3, 5.2], "r²SCAN+rVV10": [1.66, 1.66, -0.4, 2.6, 4.7], "optB88-vdW": [1.49, 1.49, 1.4, 4.1, 5.9], "RPBE": [0.69, 0.69, 10.0, 11.2, 12.0], "log10_prefactor": 17.2}], "N(CH3)2*": [{"step": "N(CH3)2* → CH3NCH2* + H*", "values": "as above"}], "(Cp)*": [{"step": "(Cp)* → cyclo[CCHCHCHCH]* + H*", "values": "as above"}]}, "the_precursor_alone": {"about": "One dose and purge of the precursor on the clean face at 400 °C, in rev-vdW-DF2's simulation.", "gases_given_off_less_taken_up_per_nm2": {"H2(g)": 7.7, "Hf(N(CH3)2)3Cp(g)": -0.81, "HCN(g)": 0.13, "CH3NCH2(g)": 0.015, "HN(CH3)2(g)": 0.0057}, "left_on_each_nm2": {"C2*": 2.4, "N*": 2.3, "Hf(cyclo[CCHCHCHCH])*": 0.46, "CHCHC*": 0.41, "CHCHCHC*": 0.091}, "one_of_its_routes": "Hf(N(CH3)2)3Cp(g) → Hf(cyclo[CCHCHCHCH])* + 3 HCN(g) + 8 H2(g) + 3/2 C2*", "steps": [{"step": "Hf(N(CH3)2)3Cp(g) → Hf(N(CH3)2)3(Cp)*", "values": "as above"}, {"step": "Hf(N(CH3)2)3(Cp)* → Hf(N(CH3)2)2(Cp)* + N(CH3)2*", "values": "as above"}, {"step": "Hf(N(CH3)2)2(Cp)* → Hf(N(CH3)2)(Cp)* + N(CH3)2*", "rev-vdW-DF2": [0.41, 2.4, 4.4, 5.7], "r²SCAN+rVV10": [0.54, 1.22, 0.9, 3.2, 4.7], "optB88-vdW": [0.43, 1.05, 2.7, 4.6, 6.0], "RPBE": [0.01, 0.88, 4.5, 6.1, 7.2], "bonds_at_the_saddle": "Hf–N 3.20 Å", "log10_prefactor": 13.9}, {"step": "Hf(N(CH3)2)(Cp)* → Hf(Cp)* + N(CH3)2*", "rev-vdW-DF2": [1.02, 1.66, -4.0, -1.0, 1.2], "r²SCAN+rVV10": [1.18, 1.72, -4.7, -1.5, 0.7], "optB88-vdW": [1.02, 1.61, -3.4, -0.5, 1.6], "RPBE": [0.74, 1.42, -1.5, 1.1, 3.0], "bonds_at_the_saddle": "Hf–N 3.34 Å", "log10_prefactor": 13.6}, {"step": "Hf(Cp)* → Hf(cyclo[CCHCHCHCH])* + H*", "rev-vdW-DF2": [0.33, 0.95, 3.8, 5.4, 6.4], "r²SCAN+rVV10": [0.35, 1.0, 3.3, 4.9, 6.1], "optB88-vdW": [0.44, 1.0, 3.3, 4.9, 6.0], "RPBE": [0.77, 1.07, 2.6, 4.3, 5.5], "bonds_at_the_saddle": "C–H 1.63 Å", "log10_prefactor": 13.7}, {"step": "N(CH3)2* → CH3NCH2* + H*", "times": "3", "values": "as above"}, {"step": "CH3NCH2* → CH3NCH* + H*", "times": "3", "values": "as above"}, {"step": "CH3NCH* → CH3N* + CH*", "times": "3", "values": "as above"}, {"step": "CH3N* → CH2N* + H*", "times": "3", "values": "as above"}, {"step": "CH2N* → HCN* + H*", "times": "3", "values": "as above"}, {"step": "HCN* → HCN(g)", "times": "3", "values": "as above"}, {"step": "2 CH* → C2H2*", "times": "3/2", "rev-vdW-DF2": [-0.03, 1.25, -0.3, 2.0, 3.6], "r²SCAN+rVV10": [0.04, 1.36, -1.5, 1.1, 2.8], "optB88-vdW": [0.06, 1.3, -0.9, 1.5, 3.2], "RPBE": [0.01, 1.3, -0.9, 1.6, 3.3], "bonds_at_the_saddle": "C–C 2.31 Å", "log10_prefactor": 13.0}, {"step": "C2H2* → CHC* + H*", "times": "3/2", "rev-vdW-DF2": [0.55, 1.28, 1.8, 3.9, 5.4], "r²SCAN+rVV10": [0.55, 1.44, 0.1, 2.5, 4.2], "optB88-vdW": [0.54, 1.22, 2.5, 4.5, 5.9], "RPBE": [0.58, 1.33, 1.2, 3.4, 5.0], "bonds_at_the_saddle": "C–H 2.06 Å", "log10_prefactor": 15.2}, {"step": "CHC* → C2* + H*", "times": "3/2", "values": "as above"}, {"step": "2 H* → H2*", "times": "8", "values": "as above"}, {"step": "H2* → H2(g)", "times": "8", "values": "as above"}]}, "by_thermodynamics": {"about": "Each reactant's most favourable overall reaction by itself or with the film, whatever its rate, among the calculated solids and this network's gases, by rev-vdW-DF2's free energy at 300 °C.", "Hf(N(CH3)2)3Cp": {"reaction": "26 HfSi(s) + Hf(N(CH3)2)3Cp(g) → 13 HfSi2(s) + 11 HfC(s) + 3 HfN(s) + 23/2 H2(g)", "electronic energy, and free energy at 200, 300 and 400 °C with each gas at 1 bar, in eV": {"rev-vdW-DF2": [-9.25, -17.76, -18.91, -20.13], "r²SCAN+rVV10": [-8.19, -16.69, -17.85, -19.06], "optB88-vdW": [-10.23, -18.73, -19.89, -21.1], "RPBE": [-3.2, -11.7, -12.86, -14.07]}, "agreement": "The functionals agree on the sign at 300 °C, where they differ by up to 7.03 eV, or 40% of its mean size."}, "SiH3Cl": {"reaction": "3/2 HfSi(s) + SiH3Cl(g) → 5/4 HfSi2(s) + 1/4 HfCl4(g) + 3/2 H2(g)", "electronic energy, and free energy at 200, 300 and 400 °C with each gas at 1 bar, in eV": {"rev-vdW-DF2": [-0.55, -0.94, -1.0], "r²SCAN+rVV10": [-0.42, -0.8, -0.87, -0.94], "optB88-vdW": [-0.47, -0.85, -0.91, -0.99], "RPBE": [-0.34, -0.72, -0.79, -0.86]}}}, "decomposition_in_the_gas": {"method": "Single points in Gaussian bases in our DFT code, on PBE0-D3(BJ) structures, for the single steps that a search with the learned potential OrbMol-v2 found likeliest. Saddles have transition-state theory's rates, and bonds that break without one a ceiling, from rejoining at every collision. The rates are for 10 Pa of the vapour in 100 Pa of N2, and are forward ones alone, so less is lost where the products rejoin. Surfaces, chains and routes of several steps aren't counted, and can be far faster. Against 5 measured rates of silanes' and aluminium alkyls' eliminations at high pressure, the rates were off by a mean factor of 18.1 in ωB97M-V, 19.8 in PBE0-D3(BJ) and 86.0 in r²SCAN-D4. As free-energy barriers, in ωB97M-V, 8 differences between them of over 0.2 eV (0.68 on average) were 29% off, and 100% had the right sign. So ωB97M-V missed our pass mark (tenfold, with differences under 50% off and 85% right in sign). No transition metal's rate was checked, nor the slowing at low pressure. These rates aren't in the simulation.", "Hf(N(CH3)2)3Cp": {"fastest_at_400_°C": "Hf(N(CH3)2)3Cp → Hf(CH3NCH2)(N(CH3)2)Cp + HN(CH3)2", "log10 of the calculated channels' forward rate per second at 200, 300 and 400 °C": {"ωB97M-V": [-5.3, -1.1, 1.3], "PBE0-D3(BJ)": [-4.9, -0.8, 2.1], "r²SCAN-D4": [-5.4, -1.2, 1.8], "ωB97M(2)": [-5.5, -1.2, 1.6]}}, "SiH3Cl": {"fastest_at_400_°C": "SiH3Cl → SiHCl + H2", "log10 of the calculated channels' forward rate per second at 200, 300 and 400 °C": {"ωB97M-V": [-16.1, -11.2, -7.7], "PBE0-D3(BJ)": [-14.9, -10.2, -6.9], "r²SCAN-D4": [-14.4, -9.8, -6.6], "ωB97M(2)": [-17.2, -12.1, -8.5], "CCSD(T)": [-16.5, -11.5, -8.0]}}}}, "simulated_growth": {"about": "Simulated every 25 °C. Growth is the metal's atoms a nm² in the last cycle, and counts from 0.15. It's unlimited, as in chemical vapour deposition, if it's over 30 or if a dose of the precursor by itself still deposits over a quarter as much after 200 to 1,900 s of it, on the shared steps, which lack any traps or routes that this cycle's add. That deposit may then still be changing, by tenfold or more. What one reactant deposits otherwise is named at about that share, and etching is a net loss of the metal. Such rates assume an endless supply of gas. Self-limited growth needn't be saturated, since the cycle may clear the residues that stop a reactant by itself. A window is where growth is self-limited, the metal's share of the deposit is within 9 at.% of the film's, the precursor doesn't go on depositing with its residues, and no foreign solid is named. One is named only if it's favoured at the end of every dose (in unlimited growth, of the precursor's), among the elements and the incomplete set of compounds, nearly all binary, that were calculated. The face also has to hold over one atom a nm² of each of its foreign elements, even if only in whole ligands, so a solid may be favoured within a window too. Of several, the one that gains most for each of its atoms is named, though another may be more stable. All four functionals put every checked deposition from a halide, a carbonyl or RuO4 too far uphill, by about half of its enthalpy's mean size, so a lack of growth, or etching, may be false even where they agree.", "doubt": "The precursor's carbon has no sink in the model's main runs, so any that stays shuts the face, and limits the growth by assumption. A lack of deposition by the precursor alone, or a window's upper end, is therefore no sign that it's stable. In the other limit, if its carbon can also become graphite with no barrier, which may be too easy, the precursor alone first goes on depositing at 575 °C in rev-vdW-DF2. Only bare C atoms and chains become graphite, so any other fragments can jam the face, and delay that by over 100 K.", "rev-vdW-DF2": {"outcomes": {"50 to 650 °C": "no growth of HfSi, with solid SiC favoured"}, "°C": [100, 150, 200, 250, 300, 350, 400], "Hf in a cycle": [0, 0, 0, 0, 0, 0, 0], "Si in a cycle": [0, 0, 0, 0, 0, 0, 0], "Hf from the precursor alone, with no sink for its carbon": [0, 0, 0, 0, 0, 0, 0], "Hf from the precursor alone, if its residues can form solids, and its carbon graphite, with no barrier": [0, 0, 0, 0, 0.0053, 0, 0], "C left in broken ligands by its first dose": [2.0, 2.3, 4.4, 5.0, 7.9, 9.9, 8.7], "at_400_°C_where_the_cycles_give_no_growth": {"left_on_each_nm2": {"Si*": 18, "C2*": 2.9, "N*": 1.7, "Hf(cyclo[CCHCHCHCH])*": 0.51}, "most_limiting_step": "The face is still slowly filling with C, of which the doses remove less than they bring."}}, "r²SCAN+rVV10": {"outcomes": {"50 to 650 °C": "no growth of HfSi, with solid SiC favoured"}, "°C": [100, 150, 200, 250, 300, 350, 400], "Hf in a cycle": [0, 0, 0, 0, 0, 0, 0], "Si in a cycle": [0, 0, 0, 0, 0, 0, 0], "Hf from the precursor alone, with no sink for its carbon": [0, 0, 0, 0, 0, 0, 0], "Hf from the precursor alone, if its residues can form solids, and its carbon graphite, with no barrier": [0, 0, 0, 0, 0, 0, 0], "C left in broken ligands by its first dose": [0.89, 1.1, 1.7, 4.4, 6.5, 10, 10], "at_400_°C_where_the_cycles_give_no_growth": {"left_on_each_nm2": {"Si*": 17, "C2*": 2.9, "N*": 2.4, "Hf(cyclo[CCHCHCHCH])*": 0.71}, "most_limiting_step": "Hf(N(CH3)2)3(Cp)* → Hf(N(CH3)2)3* + (Cp)*, in the dose and purge of Hf(N(CH3)2)3Cp. Its barrier on the bare face is 0.48 eV. Made ten times faster both ways, it raises the growth a few cycles later from 1.3e-05 to 0.00012, the most of 41 tried that pile up no residue. Over the last 20 of 200 more cycles the mean growth is 0.00012 with that haste, and 1.3e-05 without."}}, "optB88-vdW": {"outcomes": {"50 to 650 °C": "no growth of HfSi, with solid SiC favoured"}, "°C": [100, 150, 200, 250, 300, 350, 400], "Hf in a cycle": [0, 0, 0, 0, 0, 0, 0], "Si in a cycle": [0, 0, 0, 0, 0, 0, 0], "Hf from the precursor alone, with no sink for its carbon": [0, 0, 0, 0, 0, 0, 0], "Hf from the precursor alone, if its residues can form solids, and its carbon graphite, with no barrier": [0, 0, 0, 0, 0, 0, 0], "C left in broken ligands by its first dose": [0.99, 1.0, 3.1, 4.7, 12, 13, 12], "at_400_°C_where_the_cycles_give_no_growth": {"left_on_each_nm2": {"Si*": 17, "N*": 2.4, "C2*": 2.2, "Hf(cyclo[CCHCHCHCH])*": 1.0}, "most_limiting_step": "Hf(N(CH3)2)3(Cp)* → Hf(N(CH3)2)3* + (Cp)*, in the dose and purge of Hf(N(CH3)2)3Cp. Its barrier on the bare face is 0.46 eV. Made ten times faster both ways, it raises the growth a few cycles later from 0.00026 to 0.0014, the most of 38 tried that pile up no residue. Over the last 20 of 200 more cycles the mean growth is 0.0014 with that haste, and 0.00061 without."}}, "RPBE": {"outcomes": {"50 to 650 °C": "no growth of HfSi"}, "°C": [100, 150, 200, 250, 300, 350, 400], "Hf in a cycle": [0, 0, 0, 0, 0, 0, 0], "Si in a cycle": [0, 0, 0, 0, 0, 0, 0], "Hf from the precursor alone, with no sink for its carbon": [0, 0, 0, 0, 0, 0, 0], "Hf from the precursor alone, if its residues can form solids, and its carbon graphite, with no barrier": [0, 0, 0, 0, 0, 0, 0], "C left in broken ligands by its first dose": [0, 0, 0, 0, 0, 0, 0], "at_400_°C_where_the_cycles_give_no_growth": {"left_on_each_nm2": {"Si*": 15}}}, "rev-vdW-DF2, if every adsorbate crowds every other": {"50 °C": "no growth of HfSi, with solid SiC favoured", "75 to 175 °C": "no growth of HfSi, with solid C favoured", "200 to 375 °C": "no growth of HfSi, with solid Si3N4 favoured", "400 to 475 °C": "no growth of HfSi, with solid SiC favoured", "500 to 650 °C": "no growth of HfSi"}, "rev-vdW-DF2, if a metal atom can join or leave the film with one halogen, as at a kink": {"50 to 650 °C": "no growth of HfSi, with solid SiC favoured"}}, "one_simulated_cycle": {"about": "Cycle 100 of rev-vdW-DF2's simulation at 400 °C, on each nm². Only the largest amounts are given.", "doses": [{"dose": "Hf(N(CH3)2)3Cp", "gases_given_off_less_taken_up": {"H2(g)": 0.0071}, "left_after_its_purge": {"Si*": 18, "C2*": 2.9, "N*": 1.7, "Hf(cyclo[CCHCHCHCH])*": 0.51}, "change_in_solids": {}}, {"dose": "SiH3Cl", "gases_given_off_less_taken_up": {"H2(g)": 0.023, "SiH3Cl(g)": -0.017, "SiCl2(g)": 0.008}, "left_after_its_purge": {"Si*": 18, "C2*": 2.9, "N*": 1.7, "Hf(cyclo[CCHCHCHCH])*": 0.51}, "change_in_solids": {}}], "atoms_still_piling_up_in_each_cycle": {"Si": 0.0077}}, "simulated_window_up_to_400_°C": {"rev-vdW-DF2": "none", "r²SCAN+rVV10": "none", "optB88-vdW": "none", "RPBE": "none", "agreement": "No functional has one.", "rev-vdW-DF2, if every adsorbate crowds every other": "none", "rev-vdW-DF2, if the steps whose tops weren't found have no barrier": "none", "rev-vdW-DF2, if a metal atom can join or leave the film with one halogen, as at a kink": "none"}}